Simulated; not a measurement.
{"formula": "Ru2Re(NH3)10Cl10", "space_group": "C2/m", "property": "electric field gradients and quadrupole couplings", "method": {"name": "r²SCAN+rVV10", "program": "dft", "known_error": "In our tests on 74 crystals, none a known magnet or with a U, 83 quadrupole couplings lay typically 10% from the measured ones, but small ones can be far off, and in four salts with nearly degenerate d orbitals Fe's Mössbauer splittings were mostly 1.6 to 3 times too large."}, "notes": ["The gradients are for atoms at rest. Vzz is the tensor's principal value of largest size. A coupling is the size of eQVzz/h, for the isotope's tabulated quadrupole moment Q (Stone, IAEA, INDC(NDS)-0833, 2021). A site's number counts its element's sites in the structure's order. The gradients are calculated with harder PAW data than usual, which can change the gradients at elements other than Re by about a tenth.", "Spin–orbit coupling is left out, which can move the gradients at and beside Re. In our tests it moved some heavy elements' by next to nothing, and Bi's in Bi₂Se₃ by over half.", "The gradients are those of the magnetic state, whose order, uneven filling of the orbitals or slight distortion can give a site a gradient or an asymmetry that the structure's symmetry forbids. Where it makes a site's atoms differ, the largest is given. An NQR line leaves out the hyperfine field of that order, which would split it.", "Our tests had no ²H, and no ¹⁴N in a molecule. Where water or a CH₃, NH₃ or NH₄ group turns, a measured coupling is an average, and can be far smaller.", "The remaining notes are on the crystal's structure and ground state.", "Without a U, the gap in r²SCAN+rVV10 of a compound with moments on an open d shell can be several times too narrow.", "The magnetic orders were compared without spin–orbit coupling, which is strong on Re, and can change which is lowest.", "r²SCAN+rVV10 can choose the wrong magnetic order, or give one to a crystal that really has none."], "caution": "Some of these results are doubtful; see the notes after them.", "values": {"sites": {"Ru": {"Vzz_1e21_V_per_m2": -22.3, "asymmetry": 0.34, "isotope": "101Ru", "quadrupole_coupling_size_MHz": 249, "highest_NQR_line_MHz": 73.0}, "Re": {"Vzz_1e21_V_per_m2": 7.31, "asymmetry": 0.93, "Vzz_axis": "along c (towards a neighbouring Cl)", "isotope": "187Re", "quadrupole_coupling_size_MHz": 343, "highest_NQR_line_MHz": 91.6}, "N1": {"Vzz_1e21_V_per_m2": -3.46, "asymmetry": 0.25, "isotope": "14N", "quadrupole_coupling_size_MHz": 1.71, "highest_NQR_line_MHz": 1.39}, "N2": {"Vzz_1e21_V_per_m2": -3.61, "asymmetry": 0.17, "isotope": "14N", "quadrupole_coupling_size_MHz": 1.78, "highest_NQR_line_MHz": 1.41}, "N3": {"Vzz_1e21_V_per_m2": -3.7, "asymmetry": 0.09, "isotope": "14N", "quadrupole_coupling_size_MHz": 1.83, "highest_NQR_line_MHz": 1.41}, "H1": {"Vzz_1e21_V_per_m2": 2.81, "asymmetry": 0.07, "isotope": "2H", "quadrupole_coupling_size_MHz": 0.194, "highest_NQR_line_MHz": 0.149}, "H2": {"Vzz_1e21_V_per_m2": 3.24, "asymmetry": 0.06, "isotope": "2H", "quadrupole_coupling_size_MHz": 0.224, "highest_NQR_line_MHz": 0.171}, "H3": {"Vzz_1e21_V_per_m2": 3.3, "asymmetry": 0.05, "isotope": "2H", "quadrupole_coupling_size_MHz": 0.228, "highest_NQR_line_MHz": 0.174}, "H4": {"Vzz_1e21_V_per_m2": 3.09, "asymmetry": 0.07, "isotope": "2H", "quadrupole_coupling_size_MHz": 0.213, "highest_NQR_line_MHz": 0.164}, "H5": {"Vzz_1e21_V_per_m2": 3.14, "asymmetry": 0.06, "isotope": "2H", "quadrupole_coupling_size_MHz": 0.217, "highest_NQR_line_MHz": 0.166}, "H6": {"Vzz_1e21_V_per_m2": 3.24, "asymmetry": 0.05, "isotope": "2H", "quadrupole_coupling_size_MHz": 0.224, "highest_NQR_line_MHz": 0.171}, "H7": {"Vzz_1e21_V_per_m2": 3.24, "asymmetry": 0.06, "isotope": "2H", "quadrupole_coupling_size_MHz": 0.224, "highest_NQR_line_MHz": 0.171}, "H8": {"Vzz_1e21_V_per_m2": 3.16, "asymmetry": 0.05, "isotope": "2H", "quadrupole_coupling_size_MHz": 0.219, "highest_NQR_line_MHz": 0.167}, "Cl1": {"Vzz_1e21_V_per_m2": 13.4, "asymmetry": 0.28, "isotope": "35Cl", "quadrupole_coupling_size_MHz": 26.6, "highest_NQR_line_MHz": 13.5}, "Cl2": {"Vzz_1e21_V_per_m2": 14.1, "asymmetry": 0.1, "isotope": "35Cl", "quadrupole_coupling_size_MHz": 27.9, "highest_NQR_line_MHz": 14.0}, "Cl3": {"Vzz_1e21_V_per_m2": 12.2, "asymmetry": 0.58, "isotope": "35Cl", "quadrupole_coupling_size_MHz": 24.2, "highest_NQR_line_MHz": 12.7}, "Cl4": {"Vzz_1e21_V_per_m2": 14.6, "asymmetry": 0.09, "isotope": "35Cl", "quadrupole_coupling_size_MHz": 28.9, "highest_NQR_line_MHz": 14.5}, "Cl5": {"Vzz_1e21_V_per_m2": 1.29, "asymmetry": 0.38, "isotope": "35Cl", "quadrupole_coupling_size_MHz": 2.54, "highest_NQR_line_MHz": 1.3}}}, "structure": {"cell": {"a": 11.054, "b": 7.986, "c": 13.282, "beta": 99.98}, "sites": [["Ru", "4i", 0.3272, 0, 0.6976], ["Re", "2a", 0, 0, 0], ["N", "4i", 0.5029, 0, 0.7879], ["N", "8j", 0.1127, 0.3101, 0.3942], ["N", "8j", 0.2347, 0.3141, 0.2098], ["H", "4i", 0.4329, 0, 0.2599], ["H", "8j", 0.0199, 0.3984, 0.8349], ["H", "8j", 0.0205, 0.2867, 0.3805], ["H", "8j", 0.1334, 0.344, 0.4696], ["H", "8j", 0.1559, 0.1983, 0.3882], ["H", "8j", 0.1825, 0.3003, 0.1389], ["H", "8j", 0.1794, 0.1544, 0.8022], ["H", "8j", 0.2589, 0.3008, 0.7559], ["Cl", "4g", 0, 0.2944, 0], ["Cl", "4i", 0.0114, 0, 0.1807], ["Cl", "4i", 0.1337, 0, 0.5946], ["Cl", "4i", 0.2159, 0, 0.0225], ["Cl", "4i", 0.319, 0, 0.3763]], "relaxed_in": "r²SCAN+rVV10", "starting_structure": "a calculated one from the Materials Project"}, "ground_state": {"method": "r²SCAN+rVV10", "program": "dft", "energy_above_hull_meV_per_atom": 36, "magnetic_order": "antiferromagnetic"}, "notes_on_the_results": {"notes": ["By Löwdin's projections, Re's d orbitals hold 5.29 electrons, and dxy + dx²−y² − (dxz + dyz)/2 − dz² is +0.04, with z along the axis of Vzz. These counts move charge from anions to cations, so they compare only between sites with like neighbours, and to about 0.03 electron. A positive imbalance makes Vzz more positive, but uneven p orbitals, which aren't counted, often outweigh it.", "Where the asymmetry is near 1, Vzz's sign and axis say little."]}, "run_times": {"this_property": ["r²SCAN+rVV10 single point with electric field gradients (106 atoms, 36 k-points, spin-polarised, 800 eV cutoff): 13 min on 16 vCPUs (AMD EPYC).", "r²SCAN+rVV10 single point (106 atoms, 36 k-points, spin-polarised): 2.8 min on 16 vCPUs (AMD EPYC).", "Together these used 4.3 vCPU-hours."]}}